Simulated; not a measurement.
{"formula": "Sn2SeS3", "space_group": "Cm", "property": "refractive index and optical absorption", "method": {"name": "r²SCAN+rVV10 by independent particles, moved to HSE06's gap, without excitons, local fields, phonons or spin–orbit coupling", "program": "dft", "known_error": "In our tests on 54 crystals with direct gaps over 1.2 eV, it missed the refractive index measured below the gap by 3% on average, while Abbe numbers were about a quarter too high, and absorption near the edge was often only half the measured."}, "notes": ["Local fields would lower the index and the absorption most for light polarised perpendicular to its layers. In our tests on four layered semiconductors, that index less the one within the layers was 0.2 to 0.6 too high, so a large birefringence may be half the real one, and a small one many times too small or of the wrong sign.", "The onsets share the error of HSE06's gap. In our tests on 150 semiconductors to which it gave 1 to 4 eV, HSE06 missed the measured gap by 0.3 eV on average, and was up to about 1 eV too narrow in ionic ones.", "Coordinates of k are in the reciprocal axes of the conventional cell.", "The remaining notes are on the crystal's structure and ground state.", "The gap in r²SCAN+rVV10 is typically 20 to 30% too narrow, by our tests."], "caution": "Some of these results are doubtful; see the notes after them.", "values": {"refractive_index_at_long_wavelengths": 2.75, "electronic_permittivity": 7.56, "refractive_index_at_589_nm": 3.05, "refractive_index_at_589_nm_by_polarisation": {"nearly perpendicular to the bc plane": 3.0, "at 9° from c": 3.06, "along b": 3.08}, "birefringence_at_long_wavelengths": 0.116, "birefringence_at_589_nm": 0.082, "abbe_number": null, "onset_of_direct_absorption_at_1_per_μm_eV": 2.28, "onset_above_band_gap_eV": 0.45, "onset_of_direct_absorption_at_10_per_μm_eV": 2.74, "direct_absorption_at_589_nm_per_μm": 0.51, "efficiency_of_an_ideal_solar_cell_0.5_μm_thick_by_direct_absorption_percent": 14.9}, "structure": {"cell": {"a": 13.688, "b": 3.704, "c": 6.407, "beta": 117.83}, "sites": [["Sn", "2a", 0, 0, 0], ["Sn", "2a", 0.5004, 0, 0.4974], ["Se", "2a", 0.1332, 0, 0.7982], ["S", "2a", 0.3799, 0, 0.711], ["S", "2a", 0.6196, 0, 0.2848], ["S", "2a", 0.8798, 0, 0.2128]], "relaxed_in": "r²SCAN+rVV10", "starting_structure": "a calculated one from the Open Quantum Materials Database"}, "ground_state": {"method": "r²SCAN+rVV10", "program": "dft", "energy_above_hull_meV_per_atom": 7, "magnetic_order": "none"}, "notes_on_the_results": {"notes": ["Every transition is moved up by 0.46 eV, which makes the least direct gap 2.00 eV, as in HSE06. The band gap in HSE06 is 1.83 eV, and without phonons nothing is absorbed between the two.", "The transition across r²SCAN+rVV10's least direct gap, at a point near k = (0.48, 0, −0.06), is weak: its Kane energy 2|p|²/m is 0.11 eV, as a mean over polarisations. The first transition at that point whose mean Kane energy is 1 eV or more lies 1.83 eV higher.", "Some polarisation reaches 1 per μm at 2.05 eV, and at 2.40 eV all of them do, a spread of 0.35 eV. The first polarisation lies along b and the last at 55° from c, 90° apart. In between, the strongest absorption falls back to 1.3 per μm, at 2.24 eV.", "Up to 9 eV, the mean ε₂, smoothed, has peaks of 4.8 at 3.5 eV, 11 at 5.0 eV and 14 at 6.3 eV.", "Light of 589 nm lies above the direct gap, so the index there is the real part of a complex one, which we haven't tested and which can change fast with the wavelength. The mean index rises by 0.3611 from 656 to 486 nm, for an Abbe number of 5.7, which doesn't count, since the crystal absorbs at or near those wavelengths.", "Sunlight (AM1.5G) offers 18.9 mA/cm² above the band gap of 1.83 eV, of which a film 500 nm thick on a mirror, with no reflection at its front, absorbs 10.7 by direct transitions. With only the radiative loss of a perfect absorber with that gap, a film's efficiency would be 14.9%.", "Spin–orbit coupling, which is left out, narrows the least direct gap by 0.05 eV, and may move the onsets by as much.", "The remaining notes are on the crystal's structure and ground state.", "The crystal's relaxation moved far from the starting structure."]}, "run_times": {"this_property": ["HSE06 single point with band energies (6 atoms, 135 k-points, bands at 10 k-points): 34 s on 16 vCPUs (AMD EPYC).", "r²SCAN+rVV10 single point with independent-particle optics, 2 runs (6 atoms, 135 k-points): 27 s (1 k-point for the optics, 11 empty bands) and 5.0 min (28 empty bands) on 4 vCPUs (AMD EPYC).", "Together these used 31 vCPU-minutes."]}}